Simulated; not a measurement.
{"formula": "ZnGa2Se4", "space_group": "P-42m", "property": "point defect", "of": {"defect": "Se on Zn's site"}, "method": {"name": "HSE06 supercell at one k-point, with the atoms held where r²SCAN left them after a search in PBEsol, and corrected for its size", "program": "VASP 6.6.1, with our DFT code for the band gap and the permittivities, and pydefect 0.10.1 for the correction"}, "notes": ["Charges from +4 to −2 were calculated, in a supercell of 56 atoms whose images lie 11.3 Å apart. There, at one mean-value k-point, away from Γ, VASP relaxed 24 defect structures with PBEsol, and then, with r²SCAN, the best at each charge that the defect held. A relaxation stops, often at its first step in the second functional, once it is predicted to gain under 4 meV more in the first or 8 meV in the second, and that gain is counted. One that runs out of steps may have up to 50 meV left. The size correction (after Kumagai and Oba) uses a static permittivity of 9.9 to 10.2 by axis.", "Only the nearest neighbours are listed, so longer bonds may be left out.", "The remaining notes are on the crystal's structure and ground state.", "The gap in r²SCAN is typically 20 to 30% too narrow, by our tests."], "caution": "Some of these results are doubtful; see the notes after them.", "structure": {"cell": {"a": 5.463, "c": 5.635}, "sites": [["Zn", "1a", 0, 0, 0], ["Ga", "2f", 0.5, 0, 0.5], ["Se", "4n", 0.2659, 0.2659, 0.2394]], "relaxed_in": "r²SCAN", "starting_structure": "a calculated one from the Alexandria database"}, "values": {"host_band_gap_eV": 2.17, "stable_charges": [2, 1, 0, -1, -2], "transition_levels": [{"charges": "+2/+1", "above_valence_band_eV": 0.37, "below_conduction_band_eV": 1.8}, {"charges": "+1/0", "above_valence_band_eV": 0.68, "below_conduction_band_eV": 1.5}, {"charges": "0/-1", "above_valence_band_eV": 1.78, "below_conduction_band_eV": 0.4}, {"charges": "-1/-2", "above_valence_band_eV": 1.97, "below_conduction_band_eV": 0.2}]}, "ground_state": {"method": "r²SCAN", "program": "our DFT code", "energy_above_hull_meV_per_atom": 9, "magnetic_order": "none"}, "notes_on_the_results": {"notes": ["VASP then ran HSE06 on five of the defect's structures and on the perfect cell, with the atoms held. Those are the states that were stable in r²SCAN or might become so, and the hybrid hasn't tested any other charge. The valence-band top is the perfect cell's highest level, moved by r²SCAN's step from its k-point to the true top, and the gap of 2.2 eV is HSE06's by our DFT code.", "As the Fermi level rises through the gap, the defect's charge goes from +2 to +1, then 0, then −1, then −2. (+2/+1) lies 0.37 eV above the valence-band top and 1.80 eV below the conduction-band bottom. (+1/0) lies 0.68 eV above the valence-band top and 1.50 eV below the conduction-band bottom. (0/−1) lies 1.78 eV above the valence-band top and 0.40 eV below the conduction-band bottom. (−1/−2) lies 1.97 eV above the valence-band top and 0.20 eV below the conduction-band bottom.", "Counting from the valence-band top, the study from r²SCAN's energies, in the same gap, has (+2/+1) at 0.37 eV; (+1/0) at 0.73 eV; (0/−1) at 1.70 eV; (−1/−2) at 1.91 eV.", "At a charge of +2, it has 4 Se at 2.53 to 2.73 Å, where Zn had 4 Se at 2.46 Å. At a charge of +1, with one unpaired electron and 83% of the atoms' spin on two Se, it has 4 Se at 2.56 to 3.10 Å, where Zn had 4 Se at 2.46 Å, and lies 0.6 Å off the site. At a charge of 0, it has 3 Se at 2.53 to 2.63 Å, where Zn had 4 Se at 2.46 Å (of which 1 Se is now 3.36 Å away), and lies 0.8 Å off the site. At a charge of −1, with one unpaired electron and 62% of the atoms' spin on one Se, it has 3 Se at 2.54 to 3.08 Å, where Zn had 4 Se at 2.46 Å (of which 1 Se is now 3.33 Å away), and lies 1.0 Å off the site. At a charge of −2, it has 2 Ga at 2.58 to 2.65 Å and 2 Se at 2.58 to 2.66 Å, where Zn had 4 Se at 2.46 Å (of which 2 Se are now 3.44 Å away), and lies 1.4 Å off the site, and one Se atom has moved 1.0 Å away from the defect's site.", "That near the conduction-band bottom, and at so high a charge, (−1/−2) may not lie in the gap at all, given the error of the correction for the cell's size.", "The charge −1 is stable by only 0.09 eV, which is within this method's error, so it may not be stable at all.", "The remaining notes are on the crystal's structure and ground state.", "The crystal lies 9 meV per atom above another structure of this formula, one from the Materials Project in space group I-4."], "on_the_method": {"known_error": "This sort of defect wasn't checked systematically, but donors' levels deeper than 0.1 eV were 0.3 eV from measured ones on average, and anion vacancies' 0.5 eV."}}, "run_times": {"this_property": ["Our DFT code, r²SCAN single point (7 atoms, 54 k-points): 7 s on 4 vCPUs (Intel Xeon).", "Our DFT code, HSE06 single point with band energies, 2 runs (7 atoms, 54 k-points, bands at 1 k-point): 20 to 42 s each on 16 vCPUs.", "Our DFT code, r²SCAN single point with band energies (7 atoms, 108 k-points, bands at 4 k-points): 8 s on 4 vCPUs (Intel Xeon).", "Our DFT code, r²SCAN DFPT Γ-point phonons, permittivity and Born charges with their ground state (7 atoms, 5×5×5 k-mesh, further k-points of its own for the field's response): 29 s on 16 vCPUs (AMD EPYC).", "pydefect, finite-size charge corrections, 27 runs: 2 to 3 s each on 4 vCPUs, summing to 57 s.", "Its runs, timed or not, include those on the perfect crystal, and the semilocal search for the defect's structures."]}}